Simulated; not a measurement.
{"formula": "Ba3Ge5", "space_group": "Cmcm", "property": "electric field gradients and quadrupole couplings", "method": {"name": "r²SCAN", "program": "dft", "known_error": "In our tests on 74 crystals, 83 quadrupole couplings of various elements lay typically 10% from the measured ones, and within 25% four times in five, though small ones can be far off."}, "notes": ["The gradients are for atoms at rest. Vzz is the tensor's principal value of largest size. A coupling is the size of eQVzz/h, for the isotope's tabulated quadrupole moment Q (Stone, IAEA, INDC(NDS)-0833, 2021). A site's number counts its element's sites in the structure's order."], "caution": "Some of these results are doubtful; see the notes after them.", "structure": {"cell": {"a": 10.362, "b": 8.686, "c": 10.388}, "sites": [["Ba", "4c", 0, 0.1544, 0.25], ["Ba", "8e", 0.2892, 0, 0], ["Ge", "4c", 0, 0.5716, 0.25], ["Ge", "8f", 0, 0.2045, 0.5732], ["Ge", "8g", 0.1785, 0.7843, 0.25]], "relaxed_in": "r²SCAN", "starting_structure": "a calculated one from the Materials Project"}, "values": {"sites": {"Ba1": {"Vzz_1e21_V_per_m2": 3.03, "asymmetry": 0.01, "Vzz_axis": "along a", "isotope": "137Ba", "quadrupole_coupling_size_MHz": 17.3, "highest_NQR_line_MHz": 8.65}, "Ba2": {"Vzz_1e21_V_per_m2": 2.33, "asymmetry": 0.01, "Vzz_axis": "at 75° to its shortest bond (to Ge)", "isotope": "137Ba", "quadrupole_coupling_size_MHz": 13.3, "highest_NQR_line_MHz": 6.64}, "Ge1": {"Vzz_1e21_V_per_m2": -2.56, "asymmetry": 0.78, "isotope": "73Ge", "quadrupole_coupling_size_MHz": 12.1, "highest_NQR_line_MHz": 1.91}, "Ge2": {"Vzz_1e21_V_per_m2": -7.47, "asymmetry": 0.49, "isotope": "73Ge", "quadrupole_coupling_size_MHz": 35.4, "highest_NQR_line_MHz": 5.79}, "Ge3": {"Vzz_1e21_V_per_m2": -3.81, "asymmetry": 0.04, "isotope": "73Ge", "quadrupole_coupling_size_MHz": 18.1, "highest_NQR_line_MHz": 3.01}}}, "ground_state": {"method": "r²SCAN", "program": "dft", "energy_above_hull_meV_per_atom": 13, "magnetic_order": "none"}, "notes_on_the_results": {"notes": ["At Ge1, Ge2 and Ge3, a coarser mesh of k-points may change the gradient by up to a quarter, or by 0.04 × 10²¹ V/m² where it is small."]}, "run_times": {"this_property": ["r²SCAN single point with electric field gradients, 2 runs (16 atoms): 12 s (192 k-points) and 19 s (384 k-points) on 16 vCPUs (AMD EPYC)."]}}